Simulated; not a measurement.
{"step": "HCOOH* → CHOH* + O*", "covered_by": "N(CH3)2*, 3 in the cell, or 2.7 a nm²", "face": "Mo(110)", "about": "Part of a network of reactions for the thermal atomic layer deposition of Mo on itself. The slab was cut from the crystal at rev-vdW-DF2's lattice (a = 3.149 Å), and is 6.7 Å thick, with its lowest 50% of atoms held. In rev-vdW-DF2's tests of this slab with Cl, CO and an adatom, a finer k-mesh than the energies' moved an energy of adsorption by up to 0.03 eV (1.5%), a wider cell (where the site was the same) by 0.02 eV (0.8%), and more held layers by 0.02 eV (0.9%), where the percentages are of those energies' mean size. ", "method": "Plane-wave PAW DFT in our DFT code. rev-vdW-DF2 made the structures and vibrations, from starts that learned potentials proposed, and r²SCAN+rVV10, optB88-vdW and RPBE are single points on those structures. optB88-vdW is close kin to rev-vdW-DF2, so their agreement shows little. RPBE has no dispersion, so it binds large fragments too weakly, to the slab and to each other. A star marks what is adsorbed. Energies are electronic, with no zero-point energy unless they say so. PET-MAD ran with D3 dispersion. The slab is Mo64, with its lowest 32 atoms held, in a cell of 1.12 nm² by 22.5 Å, with a dipole correction. Its k-mesh is 2×2 shifted for structures and 3×3 for energies, which are extrapolated from a Gaussian smearing of 0.2 eV. Each energy had a search for lower electronic states. rev-vdW-DF2's also tested for a magnet, and the other methods have spin only where it found one. In a bond or a structure the slab's atoms are marked (s) and the layer's (l), and z is from the slab's highest atom under the layer alone. Atoms count as bonded within 1.22 times the sum of their covalent radii plus 0.1 Å, and hollows of different stacking aren't told apart. Wavenumbers are with the slab held still, so by the reduced mass the stretch of a bond to one of its atoms is too low, by up to about half where that atom is much the lighter. The layer is held still too, so the stretch of a heavy atom's bond to one of its light atoms can be several times too low. The layer's copies are spectators, and whatever the equation names is added to them. Every structure has that same count, which stay whole on the slab but are arranged anew, and its energy is taken against the layer alone, as its own search arranged it, which needn't be the lowest way. What is added can squeeze the spectators into the rest of a small cell, which can cost more than on a wide face at this coverage. Only a metal atom that is added, bare or in a complex, may bond to spectators, and not if one of its ligands is their like. Any other bond to one counts as another species, and so as another step. Whether such a layer would form, or last at a process's temperature, isn't tested here. Each reactant and product is at its lowest found, in a cell of its own with the whole layer.", "the_layer_alone_in_rev-vdW-DF2": {"copies_by_their_bonds": {"N to 2 Mo": 3}}, "search": "The learned potential PET-MAD began 18 scans and 40 guesses with the bonds half made, tried tops in 64 further arrangements of the spectators, and refined the lowest. DFT tried 3 of its lowest paths, and a lower one may exist. Moves between sites, of the spectators too, are taken to be faster than the step.", "known_errors": ["Against 15 barriers of small molecules on Ru, Rh, Ir and NiAl, derived from measurements (three are those of functionals that match molecular beams, one of them RPBE), the mean absolute error was 0.41 eV (46% of the mean size) in rev-vdW-DF2, 0.50 (55%) in r²SCAN+rVV10, 0.35 (39%) in optB88-vdW and 0.16 (18%) in RPBE. On average rev-vdW-DF2 put the 7 from the gas 0.56 eV (77%) too low, the 5 splittings on the surface 0.29 eV (31%) too low and the 3 recombinations 0.28 eV (22%) too high. In rev-vdW-DF2, 29 differences between them of over 0.2 eV (0.87 on average) were 58% off, and 86% had the right sign. So rev-vdW-DF2 missed our pass mark (0.2 eV and 25%, with differences under 50% off and 85% right in sign). RPBE met it. Trends between faces are barely tested. No measured case had a halogen, a precursor or a large ligand, or was on Mo or a silicide.", "That check is of clean faces. Among spectators only two values were checked, water's binding among O on Ru and CO's barrier to burning among O on Rh (with 0.44 of a layer, against the measured 0.5), and the mean absolute error was 0.18 eV (20% of the mean size) in rev-vdW-DF2, 0.33 (37%) in r²SCAN+rVV10, 0.18 (21%) in optB88-vdW and 0.27 (30%) in RPBE. These are too few for a pass.", "A lower arrangement may exist. A fragment that is no step's reactant has seldom had such a start.", "Of 161 random states and tops on covered faces, a search twice as long from another seed found one lower by over 0.1 eV for 29 (18%), by 1.12 eV at most, and only a higher one for 25. It found one for 1 of the 2 that had none.", "In 14 random cases with no spin in the narrower cells, VASP's r²SCAN+rVV10 gave the saddles' heights over their two ends within 0.008 eV of this program's on average (1.0% of their mean size), and 0.04 eV at worst."], "outcome": "The top is a saddle that was converged on DFT's forces, with a negative curvature along its mode. DFT relaxations from its two sides gave the structures before and after it. Those could stop at 0.05 eV/Å, so either may be a shelf and no true minimum.", "top_above_the_reactants_eV": {"covered": {"rev-vdW-DF2": 0.34, "r²SCAN+rVV10": 0.42, "optB88-vdW": 0.31, "RPBE": 0.19, "range": "0.23 eV, 73% of their mean size (0.11 eV without RPBE)"}, "clean": {"rev-vdW-DF2": 0.38, "r²SCAN+rVV10": 0.4, "optB88-vdW": 0.36, "RPBE": 0.39}}, "top_above_the_free_molecule_eV": {"covered": {"rev-vdW-DF2": -1.23, "r²SCAN+rVV10": -1.4, "optB88-vdW": -1.31, "RPBE": -0.24, "range": "1.16 eV, 111% of their mean size (0.17 eV without RPBE)", "signs": "agree"}, "clean": {"rev-vdW-DF2": -1.31, "r²SCAN+rVV10": -1.54, "optB88-vdW": -1.36, "RPBE": -0.28}}, "top_above_the_products_eV": {"covered": {"rev-vdW-DF2": 1.66, "r²SCAN+rVV10": 1.82, "optB88-vdW": 1.59, "RPBE": 1.53, "range": "0.29 eV, 18% of their mean size (0.23 eV without RPBE)"}, "clean": {"rev-vdW-DF2": 1.51, "r²SCAN+rVV10": 1.61, "optB88-vdW": 1.46, "RPBE": 1.51}}, "reaction_energy_eV": {"covered": {"rev-vdW-DF2": -1.32, "r²SCAN+rVV10": -1.4, "optB88-vdW": -1.28, "RPBE": -1.34, "range": "0.12 eV, 9% of their mean size (0.12 eV without RPBE)", "signs": "agree"}, "clean": {"rev-vdW-DF2": -1.13, "r²SCAN+rVV10": -1.21, "optB88-vdW": -1.1, "RPBE": -1.12}}, "rise_of_the_top_from_the_clean_face_eV": {"rev-vdW-DF2": 0.09, "r²SCAN+rVV10": 0.14, "optB88-vdW": 0.06, "RPBE": 0.04, "range": "0.10 eV, of values near zero (0.08 eV without RPBE)", "signs": "agree"}, "rates": {"about": "By transition-state theory, at kT/h over the highest in free energy of the top and the two sides, with no tunnelling, diffusion or count of equivalent paths. Where two fragments meet, a constant is per site, and is to be multiplied by both coverages. The adsorbate's atoms vibrate harmonically on a rigid slab, with imaginary modes and those under 50 cm⁻¹ raised to that, which understates the entropy of what is loosely bound. They leave out the layer's own vibrations and the entropy of its arrangements.", "°C": [200, 300, 400], "forward": {"rev-vdW-DF2_zero_point_change_to_the_top_eV": -0.04, "rev-vdW-DF2_prefactor_over_the_top_at_300_°C_per_s": "2.0e+13", "log10_rate_constant_per_s": {"rev-vdW-DF2": [10.0, 10.6, 11.1], "r²SCAN+rVV10": [9.1, 9.9, 10.5], "optB88-vdW": [10.3, 10.9, 11.3], "RPBE": [11.6, 11.9, 12.2], "range": [2.5, 2.0, 1.7], "range_without_RPBE": [1.2, 1.0, 0.8]}}, "backward": {"rev-vdW-DF2_zero_point_change_to_the_top_eV": 0.05, "rev-vdW-DF2_prefactor_over_the_top_at_300_°C_per_s": "1.3e+13", "log10_rate_constant_per_s": {"rev-vdW-DF2": [-5.1, -1.9, 0.3], "r²SCAN+rVV10": [-6.8, -3.3, -0.9], "optB88-vdW": [-4.4, -1.3, 0.8], "RPBE": [-3.7, -0.8, 1.3], "range": [3.1, 2.5, 2.2], "range_without_RPBE": [2.4, 2.0, 1.7]}}, "from_the_gas": {"about": "Of an ideal gas that is trapped at every collision, and then either leaves or takes this step, on 15 sites a nm². It assumes a free way to where the path begins, which may be a ready hole in the layer, so the real chance may be orders of magnitude lower.", "collisions_per_site_and_s_at_10_Pa": [12000.0, 11000.0, 10000.0], "log10_chance_per_collision_if_the_way_in_is_free": {"rev-vdW-DF2": [0.0, 0.0, 0.0], "r²SCAN+rVV10": [0.0, 0.0, 0.0], "optB88-vdW": [0.0, 0.0, 0.0], "RPBE": [-2.0, -2.3, -2.5], "range": [2.0, 2.3, 2.5], "range_without_RPBE": [0.0, 0.0, 0.0]}}}, "in_rev-vdW-DF2": {"apart": {"HCOOH*": "O to 2 Mo; C to 1 Mo; O to 1 Mo", "CHOH*": "C to 3 Mo; H to 1 Mo; O to 1 Mo", "O*": "O to 3 Mo"}, "along_the_path": {"before": {"eV_against_the_top_on_the_structures_mesh": -0.08, "parting_O1–C2_Å": 1.49, "bonded": "O to 3 Mo; C to 1 Mo"}, "top": {"eV_against_the_top_on_the_structures_mesh": 0.0, "parting_O1–C2_Å": 1.79, "bonded": "O to 3 Mo; C to 1 Mo"}, "after": {"eV_against_the_top_on_the_structures_mesh": -1.31, "parting_O1–C2_Å": 2.92, "bonded": "O to 3 Mo; C to 3 Mo; H to 1 Mo"}}, "at_the_top": {"bonds_to_the_slab_Å": {"O1–Mo(s)": [2.07, 2.09, 2.27], "C2–Mo(s)": [2.14]}, "own_bonds_Å": {"C2–H3": 1.1, "C2–O4": 1.34, "O4–H5": 0.99}, "bader_charge_e": -1.05, "bader_charges_e": {"O1": -1.02, "C2": 0.51, "H3": 0.04, "O4": -1.1, "H5": 0.52}, "work_function_eV": {"the_layer_alone": 3.48, "with_it": 3.56}, "wavenumbers_cm-1": "233i 73 167 242 263 372 429 483 603 998 1158 1180 1363 3002 3273", "to_the_nearest_spectators_Å": ["H3–H(l) 2.23", "H3–H(l) 3.08", "H5–H(l) 3.34"], "structure_Å": "O1 0.00 0.00 1.28; C2 1.35 0.78 2.16; H3 1.65 -0.09 2.76; O4 0.87 1.71 2.98; H5 0.70 2.53 2.44; Mo(s) -0.14 -1.60 -0.05; Mo(s) -1.22 1.01 -0.06; Mo(s) 1.64 0.96 0.05; H(l) 2.34 -2.09 2.06; H(l) 4.68 -0.10 3.30; H(l) 3.68 3.97 2.07"}}, "doubts": ["The barrier to getting through the layer from the gas has no estimate here, and may be what limits this step.", "Some of these results are doubtful; see the notes after them."], "notes_on_the_results": {"doubts": ["In rev-vdW-DF2 1 of 5 starts of CHOH* on the clean face didn't stay as they were. The lowest of those became COH* + H*, 0.67 eV below the given state, which may be short-lived."]}, "run_times": ["a search for a fragment's layers with the learned potential PET-MAD (136 atoms): 2,316 s on 16 vCPUs (AMD EPYC).", "anneals by molecular dynamics, and relaxations with a learned potential, and not DFT (91 atoms): 99 s on one shared H100.", "relaxations with a learned potential, and not DFT (91 atoms): 2 s on one shared H100.", "rev-vdW-DF2 relaxation of a slab in our DFT code, 4 runs (91 atoms): 76 to 99 s each on 16 vCPUs (AMD EPYC).", "rev-vdW-DF2 single point on a slab in our DFT code, with a search for lower electronic states, 4 runs (91 to 96 atoms): 29 to 574 s each on 16 vCPUs (AMD EPYC, Intel Xeon).", "a search for a fragment's poses with the learned potential PET-MAD (69 atoms): 295 s on 16 vCPUs (AMD EPYC).", "a search for a step's saddles with the learned potential PET-MAD, 2 runs (69 to 96 atoms): 1,169 to 2,001 s each on 16 vCPUs (AMD EPYC, Intel Xeon).", "a search for a fragment's poses among spectators with the learned potential PET-MAD (96 atoms): 809 s on 16 vCPUs (Intel Xeon).", "rev-vdW-DF2 search for a saddle and its ends in our DFT code, with the learned potential PET-MAD choosing the steps (96 atoms): 1,180 s on 16 vCPUs (Intel Xeon).", "r²SCAN+rVV10 single point on a slab in our DFT code, with a search for lower electronic states, 2 runs (91 to 96 atoms): 328 to 415 s each on 16 vCPUs (Intel Xeon).", "optB88-vdW single point on a slab in our DFT code, with a search for lower electronic states, 2 runs (91 to 96 atoms): 58 to 137 s each on 16 vCPUs (AMD EPYC, Intel Xeon).", "RPBE single point on a slab in our DFT code, with a search for lower electronic states, 2 runs (91 to 96 atoms): 36 to 38 s each on 16 vCPUs (AMD EPYC).", "rev-vdW-DF2 force constants of an adsorbate by finite differences in our DFT code (96 atoms): 525 s on 16 vCPUs (Intel Xeon)."]}